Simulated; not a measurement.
{"formula": "CaGeO3", "space_group": "P-1", "property": "pair of antisites", "of": {"defect": "Ca and Ge on each other's sites", "charge": 0}, "method": {"name": "r²SCAN supercell, relaxed in a fixed cell", "program": "dft", "known_error": "It wasn't checked against measurement; in our tests larger cells changed it by up to 0.52 eV, and may change it by more where the two atoms aren't neighbours or leave their sites."}, "notes": ["Only the neutral defect was calculated, though in a crystal with a gap a charged one may cost less.", "An element's sites are numbered in the order in which the structure lists them.", "The remaining notes are on the crystal's structure and ground state.", "A real form can lie above another if it is made at high pressure or temperature. DFT can also misrank two forms, as r²SCAN puts rutile above anatase, and hcp Co above bcc.", "The gap in r²SCAN is typically 20 to 30% too narrow, by our tests."], "values": {"energy_to_exchange_two_nearby_atoms_eV": null}, "structure": {"cell": {"a": 7.301, "b": 7.543, "c": 8.135, "alpha": 103.48, "beta": 94.69, "gamma": 90.11}, "sites": [["Ca", "2i", 0.0305, 0.2536, 0.0124], ["Ca", "2i", 0.2586, 0.9268, 0.7078], ["Ca", "2i", 0.2613, 0.426, 0.7084], ["Ge", "2i", 0.2221, 0.5558, 0.3223], ["Ge", "2i", 0.2251, 0.1063, 0.3184], ["Ge", "2i", 0.4466, 0.7738, 0.0945], ["O", "2i", 0.026, 0.5735, 0.192], ["O", "2i", 0.0278, 0.0239, 0.1883], ["O", "2i", 0.2252, 0.6373, 0.538], ["O", "2i", 0.2304, 0.1267, 0.5321], ["O", "2i", 0.2594, 0.3197, 0.2707], ["O", "2i", 0.2892, 0.7257, 0.9194], ["O", "2i", 0.3165, 0.2292, 0.904], ["O", "2i", 0.4186, 0.6296, 0.2387], ["O", "2i", 0.421, 0.9969, 0.2261]], "relaxed_in": "r²SCAN", "starting_structure": "a measured one from the Crystallography Open Database"}, "ground_state": {"method": "r²SCAN", "program": "dft", "energy_above_hull_meV_per_atom": 12, "magnetic_order": "none"}, "notes_on_the_results": {"notes": ["Its energy isn't settled. Of the 33 atoms over 5.0 Å away, it moves 2 by more than the 0.5 Å that is allowed. The largest such move is O's 0.70 Å, so the supercell may be too small for it, or the crystal unstable. In a supercell of 90 atoms that repeats every 10.5 Å, the calculation gave 3.42 eV for the exchange of Ca2–Ge1 (3.68 Å). A lone swap's energy in this crystal may be very different, so nothing here counts as a value. A learned potential (PET-OMat) gave DFT its first guess.", "The remaining notes are on the crystal's structure and ground state.", "The crystal lies 12 meV per atom above another structure of this formula, one from the Materials Project in space group I4_1/a."]}, "run_times": {"this_property": ["The learned potential PET-OMat, relaxations of a supercell with an antisite pair (90 atoms, 14 defect positions): 5.2 min on 16 vCPUs (AMD EPYC).", "r²SCAN relaxation in a fixed cell, 8 runs (90 atoms, 8 k-points): from 57 s (7 steps) to 91 s (8 steps) on 16 vCPUs (Intel Xeon), summing to 9.6 min.", "r²SCAN single point, 16 runs (90 atoms): from 38 s (8 k-points, spin-polarised) to 2.2 min (18 k-points) on 16 vCPUs, summing to 22 min.", "r²SCAN single point, 2 runs (30 atoms): 25 s (24 k-points) and 44 s (54 k-points) on 4 vCPUs (AMD EPYC).", "Together these used 9.8 vCPU-hours.", "Its runs, timed or not, include those on the perfect crystal."]}}